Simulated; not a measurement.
{"conductor": "NiAl (CsCl type)", "boundary": "Σ3 (111)[1-10] symmetric tilt boundary", "disorientation_deg": 60.0, "guest": "Mg in place of Al", "series": ["The resistance that guests add to the Σ3 (111)[1-10] symmetric tilt boundary of NiAl (CsCl type)", "The resistance that Mg adds to conductors' grain boundaries"], "method": "Landauer transmission at zero bias between two semi-infinite perfect crystals, from plane-wave PAW DFT in our DFT code, in r²SCAN, PBEsol and LAK (the meta-GGA of Lebeda, Aschebrock and Kümmel), all on one structure. The junction's potential comes from a slab of 61 atoms, with about 15 Å or more of each crystal, k-points that span 38 Å or more, a Gaussian smearing of 0.1 eV and no search for lower electronic states. Each crystal's potential comes from a bulk run of its own. The plane waves fade out smoothly around 480 eV in r²SCAN, 360 eV in PBEsol and 570 eV in LAK. The conductance per area, G, is averaged over the electrons' energies at 300 K, with the atoms at rest, and is summed over 1,141 inequivalent k-points in r²SCAN, which the program refined. With G₁ and G₂ the perfect crystals' ballistic conductances, the specific resistance is 1/G − (1/G₁ + 1/G₂)/2, a formula that takes the arriving electrons' directions to be randomised. 1 fΩ m² is 10⁻¹⁵ Ω m². Those sizes and methods are of the cell with 7.04 guests per nm². The clean boundary has the same cutoffs, in its own repeat.", "structure_found_by": "The clean boundary is flat, ordered and at 0 K. 665 trials on interatomic potentials, ranked by the learned potential PET-MAD, proposed its forms, at the crystal's own composition. r²SCAN relaxed the best in a periodic bicrystal, whose boundaries are about 14 Å apart, and this is the lowest that ended soundly, or the simplest that ties with it. It was then set between two perfect crystals at r²SCAN's lattice, which were held at the offset of that bicrystal's grains, and r²SCAN relaxed the 21 Å between them again, in a slab with about 7 Å or more of each. At 1.76 guests per nm², a learned potential proposed the guest's sites, r²SCAN relaxed 3 of them, and the lowest sound one was taken. Each denser cell starts from that site in a smaller repeat, with no new search, so it needn't be the lowest form at its coverage, and whether it would form wasn't calculated. Every cell was relaxed as a bicrystal with guests at one of its two boundaries, whose grains could part and slide, and then between perfect crystals as the clean one was. The guests are an ordered array, and not a random one. The dilute guest had no moment over 0.1 μB, so no cell has spin.", "tests": "On 15 ordered grain boundaries in 11 conductors, 25 Å of each crystal in the slab changed the resistance by at most 0.5%. Relaxing a region about 10 Å thicker around each of those boundaries changed its resistance by at most 2%. As a second code, SIESTA with TBtrans repeated 200 of our smaller ordered boundaries in PBEsol, on the same structures and by the same formula. Of those, 95 had a guest, and 183 were drawn at random. It gave no result on 2 more. Our DFT code's whole resistance differed from SIESTA's by a median 1.3%, and by at most 20%. In seven null tests, in which the guest was the host's own atom in a shaken supercell, the resistance came within 1.5% of the clean boundary's, and our margin for a real change is twice that. Without the refined run, what the guests add in the main method moved by a median 0.2% of the clean boundary's resistance, and by at most 3%, in 51 cells of 19 cases. A null test at copper's coherent twin was then 3.6% off, so without that run the margin is 7% at a boundary that reflects under a tenth.", "lab_check": "We found no usable measurement of what a known amount of an impurity adds to a boundary's resistance. On elemental metals' clean boundaries this method missed its lab check, as in earlier studies, since real polycrystals resisted up to several times as much.", "the_dilute_site": {"about": "In r²SCAN, PBEsol and RPBE, on r²SCAN's structures, scaled to each method's lattice, at a fixed length and at 0 K. A negative energy favours the boundary over the guest's lowest such site in the bulk. In 20 tests, twice the area moved such an energy by about 0.04 eV on average (3 to 6% of the mean size), and by 0.2 eV at most. The lab check above isn't of these energies.", "sort": "in place of Al", "distance_from_the_boundary's_plane_A": 0.0, "segregation_energy_eV": {"r²SCAN": -0.33, "PBEsol": -0.31, "RPBE": -0.31}}, "by_coverage": [{"guests_per_nm2": 1.76, "guests'_spacing_along_their_rows_and_between_those_A": [8.1, 7.0], "doubts": ["Some of these results are doubtful; see the notes after them."], "results": {"r²SCAN": {"specific_resistance_fOhm_m2": 0.809, "conductance_per_fOhm_m2": 0.5766, "perfect_crystal's_ballistic_conductance_per_fOhm_m2": 1.08, "percent_of_channels_reflected": 46.6, "program's_estimate_of_the_k_sum's_error_in_the_conductance_percent": 0.8}, "PBEsol": {"specific_resistance_fOhm_m2": 0.779, "conductance_per_fOhm_m2": 0.5879, "perfect_crystal's_ballistic_conductance_per_fOhm_m2": 1.08, "percent_of_channels_reflected": 45.8, "program's_estimate_of_the_k_sum's_error_in_the_conductance_percent": 0.6}, "LAK": {"specific_resistance_fOhm_m2": 0.842, "conductance_per_fOhm_m2": 0.5654, "perfect_crystal's_ballistic_conductance_per_fOhm_m2": 1.08, "percent_of_channels_reflected": 47.6, "program's_estimate_of_the_k_sum's_error_in_the_conductance_percent": 0.8}}, "clean_boundary's_specific_resistance_fOhm_m2": {"r²SCAN": 0.7, "PBEsol": 0.679, "LAK": 0.718}, "added_resistance_fOhm_m2": {"r²SCAN": 0.109, "PBEsol": 0.1, "LAK": 0.124}, "added_as_percent_of_the_clean": {"r²SCAN": 16, "PBEsol": 15, "LAK": 17}, "agreement": "All 3 methods with a value have it raise the resistance, by 15% to 17%.", "in_r²SCAN": {"guest's_neighbours_within_1.25_times_its_shortest_bonds_A": {"Ni": [2.66, 2.66, 2.67, 2.67, 2.67, 2.67, 2.67, 2.67], "Al": [2.93, 2.93, 2.93, 2.93, 2.93, 2.93]}, "widening_over_the_clean_boundary_A": 0.04, "grains'_slide_from_the_start_A": 0.0, "largest_change_in_a_distance_under_3.5_A_from_the_start_A": 0.01, "guest's_Bader_charge_e": 1.6}, "notes_on_the_results": {"doubts": ["In r²SCAN and PBEsol and LAK this cell or the clean one lacks the second, refined self-consistent run, so their difference is less sure."]}}, {"guests_per_nm2": 3.52, "guests'_spacing_along_their_rows_and_between_those_A": [4.0, 7.0], "doubts": ["Some of these results are doubtful; see the notes after them."], "results": {"r²SCAN": {"specific_resistance_fOhm_m2": 0.967, "conductance_per_fOhm_m2": 0.5283, "perfect_crystal's_ballistic_conductance_per_fOhm_m2": 1.08, "percent_of_channels_reflected": 51.1, "program's_estimate_of_the_k_sum's_error_in_the_conductance_percent": 0.6}, "PBEsol": {"specific_resistance_fOhm_m2": 0.919, "conductance_per_fOhm_m2": 0.543, "perfect_crystal's_ballistic_conductance_per_fOhm_m2": 1.08, "percent_of_channels_reflected": 49.9, "program's_estimate_of_the_k_sum's_error_in_the_conductance_percent": 0.7}, "LAK": {"specific_resistance_fOhm_m2": 1.01, "conductance_per_fOhm_m2": 0.5159, "perfect_crystal's_ballistic_conductance_per_fOhm_m2": 1.08, "percent_of_channels_reflected": 52.2, "program's_estimate_of_the_k_sum's_error_in_the_conductance_percent": 0.7}}, "clean_boundary's_specific_resistance_fOhm_m2": {"r²SCAN": 0.7, "PBEsol": 0.679, "LAK": 0.718}, "added_resistance_fOhm_m2": {"r²SCAN": 0.267, "PBEsol": 0.239, "LAK": 0.293}, "added_as_percent_of_the_clean": {"r²SCAN": 38, "PBEsol": 35, "LAK": 41}, "agreement": "All 3 methods with a value have it raise the resistance, by 35% to 41%.", "in_r²SCAN": {"guest's_neighbours_within_1.25_times_its_shortest_bonds_A": {"Ni": [2.67, 2.67, 2.67, 2.67, 2.67, 2.67, 2.68, 2.68], "Al": [2.95, 2.95, 2.95, 2.95, 2.96, 2.96]}, "widening_over_the_clean_boundary_A": 0.1, "grains'_slide_from_the_start_A": 0.0, "largest_change_in_a_distance_under_3.5_A_from_the_start_A": 0.06, "guest's_Bader_charge_e": 1.6}, "notes_on_the_results": {"doubts": ["In r²SCAN and PBEsol and LAK this cell or the clean one lacks the second, refined self-consistent run, so their difference is less sure."]}}, {"guests_per_nm2": 7.04, "guests'_spacing_along_their_rows_and_between_those_A": [4.0, 3.5], "doubts": ["Some of these results are doubtful; see the notes after them."], "results": {"r²SCAN": {"specific_resistance_fOhm_m2": 1.37, "conductance_per_fOhm_m2": 0.4354, "perfect_crystal's_ballistic_conductance_per_fOhm_m2": 1.08, "percent_of_channels_reflected": 59.7, "program's_estimate_of_the_k_sum's_error_in_the_conductance_percent": 0.6}, "PBEsol": {"specific_resistance_fOhm_m2": 1.3, "conductance_per_fOhm_m2": 0.4506, "perfect_crystal's_ballistic_conductance_per_fOhm_m2": 1.08, "percent_of_channels_reflected": 58.4, "program's_estimate_of_the_k_sum's_error_in_the_conductance_percent": 0.6}, "LAK": {"specific_resistance_fOhm_m2": 1.47, "conductance_per_fOhm_m2": 0.4173, "perfect_crystal's_ballistic_conductance_per_fOhm_m2": 1.08, "percent_of_channels_reflected": 61.3, "program's_estimate_of_the_k_sum's_error_in_the_conductance_percent": 0.6}}, "clean_boundary's_specific_resistance_fOhm_m2": {"r²SCAN": 0.7, "PBEsol": 0.679, "LAK": 0.718}, "added_resistance_fOhm_m2": {"r²SCAN": 0.671, "PBEsol": 0.617, "LAK": 0.751}, "added_as_percent_of_the_clean": {"r²SCAN": 96, "PBEsol": 91, "LAK": 105}, "agreement": "All 3 methods with a value have it raise the resistance, by 91% to 105%.", "in_r²SCAN": {"guest's_neighbours_within_1.25_times_its_shortest_bonds_A": {"Ni": [2.66, 2.66, 2.67, 2.67, 2.67, 2.67, 2.75, 2.75], "Al": [2.99, 2.99, 2.99, 2.99, 2.99, 2.99]}, "widening_over_the_clean_boundary_A": 0.22, "grains'_slide_from_the_start_A": 0.01, "largest_change_in_a_distance_under_3.5_A_from_the_start_A": 0.11, "guest's_Bader_charge_e": 1.6}, "notes_on_the_results": {"doubts": ["In r²SCAN and PBEsol and LAK this cell or the clean one lacks the second, refined self-consistent run, so their difference is less sure."]}}], "the_boundary": {"about": "In r²SCAN, for the clean boundary in the periodic bicrystal. A bond joins unlike atoms within 3.1 Å. An atom is disturbed if its neighbours lie, as a root mean square, over a tenth of the shortest bond from their places in either grain.", "lattice_constants_A": [2.864, 2.864, 2.864], "energy_J_m2": 0.834, "excess_volume_A3_per_A2": 0.34, "repeat's_area_A2": 14.2, "the_boundary's_plane_is": "a mirror", "disturbed_atoms_per_nm2": 35.2, "net_bonds_missing_per_nm2": 14.1, "shortest_distances_A": {"bicrystal": {"Al–Al": 2.83, "Al–Ni": 2.34, "Ni–Ni": 2.36}, "bulk": {"Al–Al": 2.86, "Al–Ni": 2.48, "Ni–Ni": 2.86}}}, "structure_at_7.04_guests_per_nm2": {"guest's_place_among_the_atoms_between_counted_from_0": 12, "repeat_in_the_plane_A": [[4.05, 0.0, 0.0], [2.025, 3.5074, 0.0]], "lower_crystal": {"fills_the_heights_below_A": 3.065, "vectors_A": [[-2.025, 3.5074, 0.0], [-4.05, 0.0, 0.0], [-2.025, 1.1691, 1.6534]], "atoms_A": [["Ni", 3.042, 1.759, 4.305], ["Al", 3.042, 1.759, 6.785]]}, "atoms_between_A": [["Al", 5.067, 2.928, 3.47], ["Ni", 3.042, 1.759, 4.305], ["Al", 1.017, 0.59, 5.129], ["Ni", 5.067, 2.928, 5.941], ["Al", 3.042, 1.759, 6.791], ["Ni", 1.017, 0.59, 7.593], ["Al", 5.067, 2.928, 8.433], ["Ni", 3.042, 1.759, 9.293], ["Al", 1.017, 0.59, 10.052], ["Ni", 5.067, 2.928, 10.929], ["Al", 3.042, 1.759, 11.815], ["Ni", 1.018, 0.59, 12.4], ["Mg", 5.068, 2.928, 13.679], ["Ni", 1.018, 0.589, 14.958], ["Al", 3.043, 1.758, 15.543], ["Ni", 5.068, 2.927, 16.429], ["Al", 1.018, 0.589, 17.306], ["Ni", 3.043, 1.758, 18.065], ["Al", 5.068, 2.927, 18.924], ["Ni", 1.018, 0.589, 19.765], ["Al", 3.043, 1.758, 20.567], ["Ni", 5.068, 2.927, 21.416], ["Al", 1.018, 0.589, 22.229], ["Ni", 3.043, 1.758, 23.053], ["Al", 5.069, 2.927, 23.888]], "upper_crystal": {"fills_the_heights_above_A": 24.293, "vectors_A": [[2.025, -3.5074, 0.0], [4.05, 0.0, 0.0], [2.025, -1.1691, 1.6534]], "atoms_A": [["Ni", 3.044, 1.758, 18.092], ["Al", 3.044, 1.758, 20.572]]}}, "run_times": ["r²SCAN relaxation between two leads, in our DFT code, 2 runs (41 atoms): 14 to 142 s each on 16 vCPUs (AMD EPYC, Intel Xeon).", "r²SCAN relaxation of a bicrystal and its third vector, in our DFT code, 2 runs (128 atoms): 12 to 295 s each on 32 vCPUs (AMD EPYC, Intel Xeon).", "r²SCAN relaxation between two leads, in our DFT code, 2 runs (82 to 164 atoms): 59 to 130 s each on 32 vCPUs (AMD EPYC, Intel Xeon).", "r²SCAN transmission in our DFT code, 2 runs (122 to 244 atoms): 109 to 201 s each on one H100.", "PBEsol transmission in our DFT code, 2 runs (122 to 244 atoms): 75 to 201 s each on one H100.", "LAK transmission in our DFT code, 2 runs (122 to 244 atoms): 108 to 241 s each on one H100.", "r²SCAN transmission in our DFT code, 2 runs (61 atoms): 159 to 1,359 s each on 16 vCPUs (Intel Xeon, Intel Xeon 6975P-C).", "PBEsol transmission in our DFT code, 2 runs (61 atoms): 201 to 1,180 s each on 16 vCPUs (Intel Xeon).", "LAK transmission in our DFT code, 2 runs (61 atoms): 148 to 1,162 s each on 16 vCPUs (AMD EPYC, Intel Xeon 6975P-C).", "r²SCAN relaxation of a bicrystal and its third vector, in our DFT code, 4 runs (32 to 64 atoms): 16 to 113 s each on 16 vCPUs (Intel Xeon)."]}